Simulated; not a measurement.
{"material": "amorphous Ge₅₀Se₂₇Te₂₃", "family": "selector and phase-change alloys", "design": {"base": "Ge", "second": "Te", "second_percent": 23, "third": "Se", "third_percent": 27, "fourth": null, "fourth_percent": 0}, "nominal_atomic_percent": {"Ge": 50.0, "Se": 27.0, "Te": 23.0}, "method": "One cell of this glass, which learned potentials quenched from the melt and DFT then relaxed. One cell's values scatter about the glass's. The melts were cooled under a load, which was chosen to bring six trial glasses near their measured densities. So fast a quench leaves more disorder than a real glass has, and the composition may really crystallise or unmix. VASP then calculated the cells in r²SCAN+rVV10 at one k-point, without spin. A cell counts as relaxed if no force is over 0.15 eV/Å. A learned potential proposes how the ions follow a strain or a field, and directions in which it slides are pinned. That can leave one cell's modulus a fifth too high. The moduli are Voigt's averages, an upper bound. Neighbours are counted within 0.4 Å of the sum of their covalent radii but not across four-membered rings, and their means are over the atoms. The mean bond length averages each kind of bond's median. The formation energy is from the elements' crystals and molecules, whose runs had their own cutoff and k-meshes, with no correction. The electrons' responses are plain r²SCAN's. The spectrum is of independent electrons on a finer mesh, with the empty bands raised by HSE06's shift. Tauc's line is fitted where α is 100,000 to 400,000 per cm. The index is at 1550 nm, from that spectrum alone. The index leaves out the defects' absorption, below the Tauc gap or under 0.25 eV in r²SCAN. A nearly gapless cell's index can be a fifth from the others'.", "check_against_measurements": {"summary": "Against measurements on chalcogenide films and glasses, this method's mean error, and its root-mean-square error in a change, were: density 3% low and 4% (32 cases, and 1 with no value); Young's modulus 14% low and 20% (32 cases); index 7% high and 11% (18 cases); dielectric constant κ 4% high and 24% (8 cases, and 2 with no value); Tauc gap 22% low and 29% (27 cases). Over amorphous materials of all sorts, they were 1% high and 2% for 50 bond lengths, and 1% high and 13% for 53 coordination numbers. Between like materials the Tauc gap did no better than predicting no change. There were too few cases to judge dielectric constant κ. No formation energy or thermal conductivity was compared.", "properties": {"density": {"bar": "met", "least_change_taken_as_resolved": "10%"}, "Young's modulus": {"bar": "missed, with an error in a change of 20%, against a bar of 13% and 44% for predicting no change", "least_change_taken_as_resolved": "22%"}, "refractive index": {"bar": "missed, with an error in a change of 11%, against a bar of 3.5% and 22% for predicting no change", "least_change_taken_as_resolved": "13%"}, "mean bond length": {"bar": "missed, with an error in a change of 2.7% among films, against a bar of 2% and 22% for predicting no change", "least_change_taken_as_resolved": "4%"}, "mean coordination number": {"bar": "missed, with an error in a change of 13% (15% among films), against a bar of 10% and 69% for predicting no change", "least_change_taken_as_resolved": "17%"}}, "failed": {"Tauc gap, between like materials": "an error in a change of 29%, against a bar of 9% and 24% for predicting no change"}}, "atoms_in_the_cell": {"Ge": 50, "Se": 27, "Te": 23}, "density_g_per_cm3": 5.226, "youngs_modulus_gpa": 34.538, "mean_coordination": 3.06, "mean_bond_length_angstrom": 2.629, "formation_energy_ev_per_atom": -0.031, "static_dielectric_constant": 34.29, "refractive_index": 4.317, "tauc_gap_ev": 0.706, "bulk_modulus_gpa": 24.102, "shear_modulus_gpa": 13.693, "electronic_dielectric_constant": 14.926, "hse06_gap_between_levels_at_gamma_ev": 0.827, "failures": [], "structure_from_the_learned_potential": {"cubic_cell_side_angstrom": 13.937, "positions_angstrom": {"Ge": [[0.909, 3.596, 3.159], [12.471, 8.508, 12.55], [9.594, 13.206, 7.798], [8.01, 10.442, 11.836], [2.556, 0.096, 3.252], [7.571, 12.557, 4.828], [2.626, 9.256, 5.633], [12.421, 12.244, 3.088], [9.882, 13.816, 12.268], [8.294, 8.295, 2.512], [5.261, 1.902, 10.524], [8.752, 1.133, 0.169], [2.978, 4.987, 13.468], [6.266, 13.519, 2.216], [13.441, 13.339, 5.955], [10.388, 5.647, 4.882], [9.985, 3.944, 3.007], [8.509, 13.879, 10.106], [1.396, 8.069, 10.78], [12.903, 6.232, 11.102], [0.966, 2.542, 7.948], [13.431, 8.174, 2.756], [12.703, 1.172, 3.917], [5.071, 13.597, 12.101], [13.344, 4.535, 1.397], [12.469, 5.539, 7.778], [5.262, 8.034, 10.993], [5.957, 10.722, 7.899], [5.937, 2.965, 6.252], [3.311, 10.99, 2.036], [5.062, 9.608, 3.514], [8.902, 6.663, 8.617], [8.516, 1.985, 3.565], [7.054, 3.052, 0.26], [5.281, 4.377, 10.402], [8.951, 6.307, 11.174], [12.28, 10.649, 13.826], [4.049, 11.146, 12.188], [4.028, 6.835, 8.245], [3.94, 5.725, 4.607], [0.34, 6.121, 5.998], [1.659, 1.758, 12.994], [12.911, 9.807, 8.225], [4.151, 1.255, 4.892], [3.905, 13.499, 7.905], [1.113, 12.619, 10.334], [2.214, 10.613, 13.793], [6.433, 5.448, 3.613], [12.702, 13.431, 9.891], [10.985, 2.977, 10.125]], "Se": [[3.805, 13.335, 1.265], [3.895, 2.67, 13.384], [0.696, 1.333, 2.203], [11.594, 7.304, 9.229], [11.655, 2.8, 1.66], [11.69, 10.004, 2.173], [13.29, 4.104, 9.604], [8.099, 1.572, 5.836], [5.759, 1.3, 8.103], [3.225, 3.887, 3.066], [10.227, 11.835, 13.647], [2.343, 7.435, 3.914], [11.708, 11.713, 5.353], [5.785, 9.604, 12.989], [2.299, 0.846, 6.463], [7.279, 10.597, 3.036], [6.487, 12.568, 10.33], [12.099, 6.541, 1.382], [13.547, 3.254, 5.097], [7.0, 13.277, 13.786], [13.589, 9.911, 10.703], [10.449, 4.417, 6.975], [9.393, 0.096, 2.383], [8.227, 11.22, 6.867], [11.945, 1.065, 11.704], [6.302, 2.184, 2.541], [0.473, 4.171, 13.177]], "Te": [[6.487, 5.217, 8.22], [2.058, 1.337, 10.19], [9.473, 8.293, 12.813], [4.861, 12.522, 5.391], [7.414, 8.967, 9.515], [1.288, 7.971, 7.71], [5.206, 8.506, 6.282], [1.315, 8.198, 13.605], [3.34, 9.957, 9.952], [1.324, 11.706, 3.742], [8.532, 5.139, 1.273], [12.077, 7.729, 5.142], [8.13, 7.051, 5.092], [10.871, 11.544, 9.509], [0.277, 12.397, 13.702], [3.055, 4.667, 6.898], [7.951, 2.37, 10.943], [12.356, 1.093, 7.794], [10.806, 4.738, 12.234], [0.926, 11.81, 7.689], [6.577, 5.714, 12.273], [5.721, 7.479, 1.94], [2.868, 5.351, 10.679]]}}, "structure_relaxed_by_dft": {"cubic_cell_side_angstrom": 14.034, "positions_angstrom": {"Ge": [[0.922, 3.625, 3.198], [12.687, 8.66, 12.526], [9.669, 13.203, 7.797], [7.938, 10.449, 12.128], [2.597, 0.109, 3.266], [7.587, 12.611, 4.895], [3.014, 9.354, 5.451], [12.534, 12.32, 3.128], [9.958, 13.899, 12.314], [8.244, 8.341, 2.466], [5.354, 1.915, 10.583], [8.798, 1.18, 0.089], [3.038, 4.99, 13.679], [6.298, 13.641, 2.197], [13.487, 13.411, 5.996], [10.493, 5.616, 4.913], [10.071, 3.983, 2.992], [8.607, 13.962, 10.09], [1.425, 8.091, 10.624], [12.898, 6.253, 11.227], [0.934, 2.572, 8.072], [13.616, 8.253, 2.759], [12.789, 1.181, 4.008], [5.134, 13.686, 12.096], [13.459, 4.562, 1.443], [12.593, 5.617, 7.863], [5.326, 8.087, 11.036], [6.037, 10.686, 8.059], [6.032, 3.027, 6.303], [3.318, 11.09, 1.885], [4.89, 9.68, 3.466], [8.919, 6.738, 8.806], [8.569, 2.037, 3.565], [7.143, 3.163, 0.233], [5.286, 4.411, 10.599], [8.968, 6.407, 11.388], [12.347, 10.767, 13.875], [4.043, 11.239, 12.173], [4.179, 6.878, 8.356], [3.972, 5.698, 4.761], [0.431, 6.143, 6.09], [1.646, 1.789, 13.08], [13.02, 9.853, 8.224], [4.224, 1.229, 4.924], [3.85, 13.657, 7.979], [1.062, 12.623, 10.391], [2.171, 10.738, 13.753], [6.435, 5.43, 3.643], [12.734, 13.472, 9.957], [11.051, 3.013, 10.164]], "Se": [[3.825, 13.465, 1.227], [3.883, 2.639, 13.528], [0.684, 1.353, 2.274], [11.64, 7.374, 9.322], [11.744, 2.842, 1.63], [11.842, 10.085, 2.159], [13.377, 4.136, 9.707], [8.17, 1.631, 5.86], [5.725, 1.363, 8.15], [3.251, 3.888, 3.181], [10.343, 12.046, 13.872], [2.359, 7.38, 4.01], [11.764, 11.779, 5.395], [5.655, 9.584, 13.132], [2.317, 0.91, 6.471], [7.167, 10.591, 3.153], [6.584, 12.666, 10.328], [12.272, 6.593, 1.416], [13.587, 3.336, 5.103], [7.048, 13.397, 13.859], [13.752, 10.04, 10.665], [10.587, 4.449, 7.029], [9.46, 0.188, 2.325], [8.248, 11.256, 6.911], [12.033, 1.091, 11.726], [6.367, 2.228, 2.506], [0.526, 4.25, 13.329]], "Te": [[6.518, 5.184, 8.372], [2.09, 1.276, 10.241], [9.396, 8.349, 13.134], [4.891, 12.611, 5.48], [7.626, 9.078, 9.685], [1.301, 8.152, 7.661], [5.416, 8.44, 6.406], [1.252, 8.302, 13.615], [3.387, 9.979, 9.939], [1.355, 11.787, 3.652], [8.606, 5.246, 1.301], [12.169, 7.651, 5.119], [8.221, 7.01, 5.087], [10.883, 11.588, 9.621], [0.247, 12.541, 13.682], [3.051, 4.693, 7.088], [8.051, 2.406, 10.902], [12.418, 1.05, 7.86], [10.811, 4.708, 12.34], [0.937, 11.883, 7.689], [6.591, 5.811, 12.452], [5.652, 7.491, 1.972], [2.879, 5.418, 10.899]]}}, "run_times": ["melt and quench on a learned NEP in LAMMPS, and an anneal on PET-MAD-S 1.6, 6 runs (100 atoms): 1,114 to 1,463 s each on 4 vCPUs (AMD EPYC).", "r²SCAN+rVV10 relaxation in VASP, 6 runs (100 atoms): 519 to 1,525 s each on 16 vCPUs (AMD EPYC, Intel Xeon).", "r²SCAN response to a field in VASP, 3 runs (100 atoms): 2,840 to 2,888 s each on 16 vCPUs (AMD EPYC).", "r²SCAN+rVV10 force constants in VASP, 3 runs (100 atoms): 472 to 791 s each on 16 vCPUs (AMD EPYC).", "r²SCAN+rVV10 elastic constants in VASP, 6 runs (100 atoms): 747 to 1,209 s each on 16 vCPUs (AMD EPYC, Intel Xeon).", "HSE06 levels in VASP, 4 runs (100 atoms): 190 to 231 s each on 16 vCPUs (AMD EPYC).", "r²SCAN optical spectrum in VASP, 4 runs (100 atoms): 424 to 553 s each on 16 vCPUs (AMD EPYC, Intel Xeon).", "r²SCAN response to a field in VASP, with no result: 4,460 s on 16 vCPUs (AMD EPYC)."]}